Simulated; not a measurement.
{"formula": "TaNbO4", "space_group": "P2/c", "property": "optical response and colour of a metal", "method": {"name": "r²SCAN", "program": "dft", "known_error": "In our tests on 21 metals, its reflectance near 633 nm missed the measured one by 4 percentage points in the median, but by 19 to 28 in copper, TiN and AuAl₂, and in an earlier test by 38 in VN."}, "notes": ["The spectrum is that of independent particles, without local fields or spin–orbit coupling. The free electrons' damping isn't calculated, but taken as 0.1 eV. The transitions between bands are smeared by 0.1 eV, and their lifetimes, which would smooth peaks and dips, are left out.", "A reflectance is a flat surface's at normal incidence, and the colour is that of its mirror reflection in daylight. They and ε are means over polarisations. The film is free-standing and has that mean ε, and the sunlight is AM1.5G. The sphere is far smaller than the wavelength, and a value for a range is a mean over photon energy.", "Correlation, which makes the electrons of a narrow d band heavier, is left out, so the real plasma energies are probably lower."], "caution": "Some of these results are doubtful; see the notes after them.", "structure": {"cell": {"a": 4.908, "b": 5.787, "c": 4.976, "beta": 93.54}, "sites": [["Ta", "2e", 0, 0.1591, 0.25], ["Nb", "2f", 0.5, 0.618, 0.25], ["O", "4g", 0.2225, 0.1178, 0.5902], ["O", "4g", 0.2447, 0.3626, 0.0861]], "relaxed_in": "r²SCAN", "starting_structure": "a calculated one from the Alexandria database"}, "values": {"unscreened_plasma_energy_of_free_electrons_eV": null, "polarisation_of_plasmon_and_onset": "none, as they are those of the mean ε", "lowest_plasmon_eV": null, "interband_onset_eV": null, "reflectance_percent": {"450 nm": 22, "550 nm": 31, "633 nm": 32, "650 nm": 32}, "permittivity_at_633_nm": {"ε1": 2.6, "ε2": 8.0}, "interband_ε2": {"0.5 eV": 6.6, "0.75 eV": 9.4, "1 eV": 9.3, "1.25 eV": 12, "1.5 eV": 13, "2 eV": 7.4, "3 eV": 3.9, "5 eV": 5.6}, "colour_CIELAB": {"L*": 62, "a*": -3, "b*": 12, "C*": 12}, "sunlight_absorbed_by_an_opaque_piece_percent": 68, "daylight_through_a_10_nm_film_percent": 53, "width_of_hyperbolic_range_eV": 0.0, "absorption_of_a_small_sphere_in_water_um2_per_um3": {"400 to 700 nm": 16, "700 to 1350 nm": 5.9}, "mean_interband_ε2_from_800_to_2500_nm": 10}, "ground_state": {"method": "r²SCAN", "program": "dft", "energy_above_hull_meV_per_atom": 71, "magnetic_order": "none"}, "notes_on_the_results": {"notes": ["In this method it is a semimetal, whose few free carriers depend on how the Fermi level is smeared. Their plasma energy comes out about 1.1 eV (1.5 at 3° from c, 1.0 along b and 0.9 nearly perpendicular to the bc plane), which is too rough to count as a value, and the plasmon gets none either.", "Up to 8 eV, the mean ε₂ of the transitions between bands has local peaks of 14 at 1.4 eV and 5.8 at 6.4 eV. It is already over 1 at 0.3 eV, the lowest energy that is looked at, so no onset is given. But it falls under 1 higher up. Counting only energies below 5 eV, it stays there longest from 3.70 eV, and that stretch ends at 4.41 eV.", "At 633 nm, by axis, ε is −2.1 + 16i at 3° from c, 4.7 + 3.5i nearly perpendicular to the bc plane and 5.1 + 4.7i along b. Depending on the polarisation, the reflectance runs from 20 to 53%, a contrast of 33 points.", "Between 0.5 and 5 eV, a small sphere of it in water absorbs with its most prominent peak at 3.64 eV, where its cross-section for each volume is 37 μm² per μm³ and ε is −1.8 + 2.6i for the polarisation that absorbs most. The sphere's plasmon needs ε₁ near −3.5 and a small ε₂.", "From 1.89 eV to 3.86 eV, ε₁ is negative for one polarisation and positive for another, and that is the widest of several such stretches. But to count as hyperbolic it has to be larger in size than ε₂ in both, and no such range is 0.05 eV wide. Within that stretch it comes nearest at 3.68 eV, where ε is −1.5 + 2.2i at 11° from c and 5.6 + 0.39i at 15° from a.", "The remaining notes are on the crystal's structure and ground state.", "Another structure of this formula, one from OQMD in space group C2/m, lies 14 meV per atom below the crystal.", "The ground state's bands, in r²SCAN, touch or overlap only slightly, and that functional can close a real gap."]}, "run_times": {"this_property": ["r²SCAN single point with independent-particle optics (12 atoms, 450 k-points, 117 bands, k·p interpolation between the k-points): 38 s on 16 vCPUs (AMD EPYC)."]}}